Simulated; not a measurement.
{"formula": "YScO2Te", "space_group": "P2_1/m", "property": "Bader charges", "method": {"name": "r²SCAN, with Bader's analysis of the density", "program": "our DFT code", "known_error": "In our tests on over 100 crystals, our DFT code's and VASP's mean charges of an element differed by 0.01 e in the median, and by about 0.3 e at most, in perchlorates, where our DFT code's match a calculation with all the electrons."}, "notes": ["A Bader charge is not an oxidation state: in a salt it's usually smaller, and in an alloy it also counts how the atoms share the space.", "Our own script averages the atoms' charges, and gives any maximum of the density on a bond between two like atoms of a non-metal or metalloid to those atoms.", "The values leave out spin–orbit coupling.", "The remaining notes are on the crystal's structure and ground state.", "The gap in r²SCAN is typically 20 to 30% too narrow, by our tests."], "structure": {"cell": {"a": 6.634, "b": 3.987, "c": 7.454, "beta": 108.28}, "sites": [["Y", "2e", 0.177, 0.25, 0.4276], ["Sc", "2e", 0.1423, 0.25, 0.9147], ["O", "2e", 0.982, 0.25, 0.6309], ["O", "2e", 0.9812, 0.25, 0.1092], ["Te", "2e", 0.5409, 0.25, 0.2455]], "relaxed_in": "r²SCAN", "starting_structure": "a calculated one from the Alexandria database"}, "values": {"mean_charges_e": {"Y": 2.12, "Sc": 2.01, "O": -1.4, "Te": -1.32}, "mean_basin_volumes_Å3": {"Y": 13.7, "Sc": 9.9, "O": 13.8, "Te": 42.5}}, "ground_state": {"method": "r²SCAN", "program": "our DFT code", "energy_above_hull_meV_per_atom": 4, "magnetic_order": "none"}, "run_times": {"this_property": ["Our DFT code, r²SCAN single point with Bader charges (10 atoms, 210 k-points): 19 s on 4 vCPUs (AMD EPYC)."]}}